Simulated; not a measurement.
{"formula": "Rb3LiMn2Cl8", "space_group": "P-3m1", "property": "effective masses", "method": {"name": "r²SCAN+U+rVV10 without spin–orbit coupling or phonons, as the bare bands' conductivity masses, averaged over each edge's carriers at 300 K", "program": "The DFT code and BoltzTraP2 26.3.1", "known_error": "We have no test on magnets, whose masses depend strongly on the functional and the U."}, "notes": ["A carrier's mass is the harmonic mean over directions.", "The distance to the next band is the least at one k-point, among the states within 0.1 eV of the edge.", "The masses are averaged over magnetic domains.", "The moments are held in their order, which a real crystal may have lost at 300 K. Another order, even of nearly the same energy, can halve or double a heavy mass.", "These masses can depend strongly on the U, and with the same U two codes differed by a quarter in one of our tests. Real carriers in such a crystal may hop as small polarons, which are left out.", "The remaining notes are on the crystal's structure and ground state.", "In our tests on five chlorides and bromides, the gap in r²SCAN with a U was up to 1.5 eV too narrow.", "r²SCAN+U+rVV10 can choose the wrong magnetic order, or give one to a crystal that really has none."], "structure": {"cell": {"a": 7.065, "c": 9.139}, "sites": [["Rb", "1a", 0, 0, 0], ["Rb", "2d", "1/3", "2/3", 0.3841], ["Li", "1b", 0, 0, 0.5], ["Mn", "2d", "1/3", "2/3", 0.7936], ["Cl", "2d", "1/3", "2/3", 0.0454], ["Cl", "6i", 0.1609, 0.8391, 0.6766]], "relaxed_in": "r²SCAN+U+rVV10 (U = 1.7 eV on Mn)", "starting_structure": "a calculated one from the Alexandria database"}, "values": {"electron_mass_mₑ": 0.73, "electron_masses_by_direction_mₑ": {"in the ab plane": 0.74, "along c": 0.7}, "electron_density_of_states_mass_mₑ": 0.67, "effective_density_of_conduction_states_at_300_K_per_cm3": 1.4e+19, "distance_to_the_next_conduction_band_of_its_spin_eV": 0.22, "hole_mass_mₑ": 2.8, "hole_masses_by_direction_mₑ": {"in the ab plane": 2.0, "along c": 20}, "hole_density_of_states_mass_mₑ": 4.8, "effective_density_of_valence_states_at_300_K_per_cm3": 2.6e+20, "distance_to_the_next_valence_band_of_its_spin_eV": 0.01}, "ground_state": {"method": "r²SCAN+U+rVV10", "program": "dft", "energy_above_hull_meV_per_atom": 61, "magnetic_order": "antiferromagnetic"}, "notes_on_the_results": {"notes": ["The magnetic cell is twice as large as the crystal's primitive cell. That folds the bands, so the next band can be the same one, brought from another wavevector."]}, "run_times": {"this_property": ["r²SCAN+U+rVV10 single point with band energies, 5 runs (28 atoms, 72 k-points, spin-polarised): from 43 s (bands at 26 k-points) to 2.9 min (bands at 320 k-points) on 16 vCPUs, summing to 7.8 min.", "BoltzTraP2, band interpolation and Boltzmann transport (28 atoms, 26 bands, 365 irreducible k-points): 6 s on 4 vCPUs (Intel Xeon).", "Together these used 2.1 vCPU-hours."]}}